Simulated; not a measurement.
{"formula": "TlCrI4", "space_group": "C2/c", "property": "altermagnetism and spin splitting", "method": {"name": "r²SCAN+U+rVV10 (U = 1 eV on Cr)", "program": "dft", "known_error": "Its classing of a given order agreed with a second analysis for all 137 antiferromagnets in our tests, so it is as sure as the calculated order and structure."}, "notes": ["The values leave out spin–orbit coupling.", "The remaining notes are on the crystal's structure and ground state.", "In our tests on five chlorides and bromides, the gap in r²SCAN with a U was up to 1.5 eV too narrow.", "r²SCAN+U+rVV10 can choose the wrong magnetic order, or give one to a crystal that really has none."], "structure": {"cell": {"a": 10.757, "b": 14.956, "c": 7.068, "beta": 109.41}, "sites": [["Tl", "4e", 0, 0.2261, 0.25], ["Cr", "4e", 0, 0.5665, 0.25], ["I", "8f", 0.1503, 0.436, 0.1527], ["I", "8f", 0.1673, 0.3051, 0.7062]], "relaxed_in": "r²SCAN+U+rVV10 (U = 1 eV on Cr)", "starting_structure": "a calculated one from the Alexandria database"}, "values": {"is_altermagnet": false, "largest_spin_moment_within_a_sphere_μB": 3.18}, "ground_state": {"method": "r²SCAN+U+rVV10", "program": "dft", "energy_above_hull_meV_per_atom": 87, "magnetic_order": "antiferromagnetic"}, "notes_on_the_results": {"notes": ["In the calculated order, spins are parallel out to 7.07 Å, and opposed in all of the Cr–Cr pairs at 7.68 Å and in all at 9.18 Å. The real crystal's pattern can be another.", "It isn't an altermagnet, since a translation takes one spin's atoms to the other's, which makes the two spins' bands the same at every k-point. None of the orders that were searched is one."]}}